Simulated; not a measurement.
{"formula": "Si2Se3S", "space_group": "Cm", "property": "point defect", "of": {"defect": "F on S's site"}, "method": {"name": "DD-RSH-CAM supercell at one k-point, with the atoms held where r²SCAN+rVV10 left them after a search in PBEsol, and corrected for its size", "program": "VASP 6.6.1, with our DFT code for the band gap and the permittivities, and pydefect 0.10.1 for the correction", "known_error": "Seventeen donors' levels were 0.19 eV from measured ones on average, but the six deeper than 0.1 eV were 0.4 off and the worst 1.7."}, "notes": ["Charges from +1 to −1 were calculated, in a supercell of 48 atoms whose images lie 11.5 Å apart. There, at one mean-value k-point, away from Γ, VASP relaxed eleven defect structures with PBEsol, and then, with r²SCAN+rVV10, the best at each charge that the defect held. A relaxation stops, often at its first step in the second functional, once it is predicted to gain under 4 meV more in the first or 8 meV in the second, and that gain is counted. One that runs out of steps may have up to 50 meV left. The size correction (after Kumagai and Oba) uses a static permittivity of 4.0 to 8.8 by axis.", "Only the nearest neighbours are listed, so longer bonds may be left out.", "The remaining notes are on the crystal's structure and ground state.", "The gap in r²SCAN+rVV10 is typically 20 to 30% too narrow, by our tests."], "caution": "Some of these results are doubtful; see the notes after them.", "values": {"host_band_gap_eV": 3.66, "stable_charges": [1, 0, -1], "transition_levels": [{"charges": "+1/0", "above_valence_band_eV": 1.48, "below_conduction_band_eV": 2.18}, {"charges": "0/-1", "above_valence_band_eV": 2.53, "below_conduction_band_eV": 1.14}]}, "structure": {"cell": {"a": 11.293, "b": 5.759, "c": 5.856, "beta": 121.02}, "sites": [["Si", "4b", 0, 0.2467, 0], ["Se", "2a", 0.1249, 0, 0.3472], ["Se", "2a", 0.3727, 0, 0.0863], ["Se", "2a", 0.6225, 0, 0.9012], ["S", "2a", 0.8865, 0, 0.6876]], "relaxed_in": "r²SCAN+rVV10", "starting_structure": "a calculated one from the Open Quantum Materials Database"}, "ground_state": {"method": "r²SCAN+rVV10", "program": "our DFT code", "energy_above_hull_meV_per_atom": 17, "magnetic_order": "none"}, "notes_on_the_results": {"notes": ["VASP then ran DD-RSH-CAM on three of the defect's structures and on the perfect cell, with the atoms held. Those are the states that were stable in r²SCAN or might become so, and the hybrid hasn't tested any other charge. The valence-band top is the perfect cell's highest level, moved by r²SCAN's step from its k-point to the true top, and the gap of 3.7 eV is DD-RSH-CAM's by our DFT code. DD-RSH-CAM's share of exact exchange falls from 100% at short range to 22% at long range, which is the inverse of the crystal's electronic permittivity, and is half way between at 0.4 Å.", "As the Fermi level rises through the gap, the defect's charge goes from +1 to 0, then −1. (+1/0) lies 1.48 eV above the valence-band top and 2.18 eV below the conduction-band bottom. (0/−1) lies 2.53 eV above the valence-band top and 1.14 eV below the conduction-band bottom.", "Counting from the valence-band top, the study from r²SCAN+rVV10's energies, in HSE06's gap of 2.9 eV, has (+1/0) at 1.01 eV; (0/−1) at 1.97 eV. That puts (+1/0) 1.88 eV and (0/−1) 0.92 eV below HSE06's conduction-band bottom.", "At a charge of +1, it has 2 Si at 1.86 Å, where S had 2 Si at 2.14 Å, and lies 0.7 Å off the site. At a charge of 0, with one unpaired electron and 47% of the atoms' spin on one Si, it has 1 Si at 1.63 Å, where S had 2 Si at 2.14 Å (of which 1 Si is now 2.83 Å away), and lies 0.8 Å off the site. At a charge of −1, it has 1 Si at 1.62 Å, where S had 2 Si at 2.14 Å (of which 1 Si is now 2.91 Å away), and lies 1.2 Å off the site, and one Si atom has moved 1.0 Å off its site.", "At a charge of 0, DD-RSH-CAM leaves a force of 1.5 eV/Å, net of any in the perfect cell, on an atom, so that state might gain up to some tenths of an eV by relaxing.", "At a charge of −1 at least one starting structure didn't settle, or rearranged the whole cell, and is left out."]}, "run_times": {"this_property": ["Our DFT code, r²SCAN DFPT permittivity and Born charges with their ground state (6 atoms, 120 k-points, further k-points of its own for the field's response): 11 s on 16 vCPUs (AMD EPYC).", "Our DFT code, RPA@r²SCAN dielectric matrix at one q-point with its ground state (6 atoms, 4 k-points, 681 empty bands, 150 eV screening cutoff): 10 s on 16 vCPUs (AMD EPYC).", "Our DFT code, DD-RSH-CAM single point (6 atoms, 60 k-points): 57 s on 16 vCPUs (AMD EPYC).", "Our DFT code, DD-RSH-CAM's screened stand-in single point with band energies (6 atoms, 60 k-points, bands at 3 k-points): 72 s on 16 vCPUs (AMD EPYC).", "Our DFT code, r²SCAN single point, 2 runs (6 atoms): 9 s (60 k-points) and 13 s (245 k-points) on 4 vCPUs (AMD EPYC).", "Our DFT code, r²SCAN single point with band energies, 3 runs (6 atoms): from 8 s (60 k-points, bands at 15 k-points) to 16 s (60 k-points, bands at 118 k-points) on 4 vCPUs (AMD EPYC), summing to 36 s.", "Our DFT code, HSE06 single point with band energies (6 atoms, 60 k-points, bands at 3 k-points): 42 s on 16 vCPUs (AMD EPYC).", "Our DFT code, r²SCAN DFPT Γ-point phonons, permittivity and Born charges with their ground state (6 atoms, 120 k-points, further k-points of its own for the field's response): 22 s on 16 vCPUs (AMD EPYC).", "pydefect, finite-size charge corrections, 12 runs: 2 to 3 s each on 4 vCPUs (AMD EPYC), summing to 30 s.", "Its runs, timed or not, include those on the perfect crystal, and the semilocal search for the defect's structures."]}}